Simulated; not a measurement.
{"formula": "K3DySi2O7", "space_group": "P6_3/mcm", "property": "phonon spectrum", "method": {"name": "harmonic phonons by finite displacements in r²SCAN", "program": "Our DFT code for the forces and phonopy 4.13 for the interpolation, with our own scripts for the force constants and sums", "known_error": "In our tests of r²SCAN on insulators without moments, the highest optical frequency at Γ, without any longitudinal shift, was typically 1.3% from the measured one (91 crystals) and the entropy at 298 K 1.2% (62), with nine in ten within about 6 and 4%, but one soft polar mode was 30% too low."}, "notes": ["The force constants are from frozen waves at 4 distinct wavevectors, on a superlattice that is at least 19 Å across.", "The LO–TO splitting is from Born charges and ε∞ found by perturbation theory in our DFT code with r²SCAN.", "The sums over the modes are given whether or not the crystal survives to each temperature, and leave out anharmonicity and thermal expansion.", "The sums also lack the part of the 4f electrons that are held in the core.", "An instability between the calculated wavevectors could be missed, as could a weak one to a uniform strain.", "The Debye temperature is that of a Debye spectrum with the same mean frequency, and can lie far from the usual one, which rests on the sound waves.", "The dispersion's lines are in the reciprocal axes of the conventional cell, and run from Γ up to the wave that doubles the primitive cell. A point with * is interpolated, which is least sure for the lowest branches, and can make a real mode imaginary. At ζ = 0 the longitudinal modes have their shift for that direction. Only the lowest and the highest modes are listed, and … stands for the rest.", "Our tests of these vibrations against measurement had no crystal with a partly filled 4f shell in the core.", "The remaining notes are on the crystal's structure and ground state.", "Dy is calculated as trivalent, with its 4f electrons held in the core, so their moment and levels are left out. Its PAW file is pslibrary's, regenerated with an added f projector that was set by agreement with VASP.", "The gap in r²SCAN is usually too narrow, but the 4f levels that are left out, above all Pr's and Tb's, can really lie inside a wide gap, and make the real one narrower still."], "caution": "The crystal's structure or ground state is in some doubt; see the notes after the results.", "values": {"has_imaginary_modes": false, "highest_frequency_cm-1": 1060, "optical_frequencies_at_gamma_cm-1": [52, 56, 56, 61, 62, 62, 72, 72, 80, 80, 82, 82, 83, 91, 91, 92, 92, 95, 95, 96, 99, 102, 102, 104, 104, 104, 106, 106, 106, 106, 109, 109, 111, 112, 112, 112, 112, 114, 114, 116, 117, 119, 119, 120, 120, 120, 120, 121, 128, 128, 128, 132, 133, 133, 140, 140, 140, 140, 142, 142, 142, 143, 143, 144, 144, 147, 149, 155, 155, 158, 158, 162, 164, 164, 165, 167, 169, 169, 169, 170, 170, 170, 172, 178, 178, 179, 179, 186, 186, 188, 189, 189, 189, 193, 193, 194, 194, 194, 196, 196, 196, 198, 199, 203, 207, 207, 208, 211, 211, 221, 225, 225, 226, 226, 228, 228, 247, 247, 258, 258, 263, 267, 284, 284, 284, 292, 295, 295, 304, 304, 304, 306, 306, 317, 318, 318, 319, 319, 321, 354, 354, 360, 360, 363, 367, 367, 367, 428, 428, 429, 429, 439, 440, 440, 441, 447, 461, 463, 463, 488, 488, 488, 489, 490, 490, 497, 497, 498, 511, 511, 521, 521, 524, 524, 524, 528, 532, 532, 532, 535, 539, 539, 540, 677, 677, 683, 683, 683, 688, 867, 867, 872, 872, 872, 903, 929, 929, 931, 931, 935, 935, 935, 935, 936, 936, 938, 938, 941, 944, 944, 946, 946, 946, 948, 951, 951, 956, 956, 956, 964, 964, 965, 965, 967, 969, 983, 1021, 1040, 1049, 1059, 1060], "frequencies_at_zone_boundary_cm-1": {"A": [39, 39, 39, 39, 62, 62, 62, 62, 67, 67, 75, 75, 82, 82, 82, 82, 92, 92, 92, 92, 98, 98, 100, 100, 101, 101, 104, 104, 104, 104, 106, 106, 106, 106, 109, 109, 110, 110, 110, 110, 116, 116, 117, 117, 119, 119, 119, 119, 126, 126, 126, 126, 130, 130, 132, 132, 132, 132, 138, 138, 138, 138, 141, 141, 143, 143, 143, 143, 152, 152, 155, 155, 155, 155, 161, 161, 161, 161, 167, 167, 172, 172, 172, 172, 173, 173, 174, 174, 174, 174, 188, 188, 188, 188, 193, 193, 193, 193, 194, 194, 198, 198, 200, 200, 204, 204, 205, 205, 205, 205, 218, 218, 218, 218, 227, 227, 227, 227, 253, 253, 253, 253, 264, 264, 278, 278, 288, 288, 288, 288, 304, 304, 304, 304, 305, 305, 314, 314, 322, 322, 322, 322, 359, 359, 362, 362, 363, 363, 363, 363, 425, 425, 425, 425, 442, 442, 454, 454, 454, 454, 458, 458, 490, 490, 490, 490, 493, 493, 502, 502, 502, 502, 523, 523, 523, 523, 526, 526, 530, 530, 536, 536, 536, 536, 538, 538, 680, 680, 680, 680, 686, 686, 870, 870, 870, 870, 899, 899, 930, 930, 930, 930, 936, 936, 936, 936, 936, 936, 936, 936, 944, 944, 945, 945, 945, 945, 953, 953, 953, 953, 960, 960, 965, 965, 965, 965, 976, 976, 1019, 1019, 1050, 1050, 1055, 1055], "L": [58, 58, 65, 65, 71, 71, 73, 73, 75, 75, 79, 79, 81, 81, 83, 83, 86, 86, 90, 90, 92, 92, 94, 94, 98, 98, 100, 100, 106, 106, 106, 106, 112, 112, 112, 112, 112, 112, 113, 113, 117, 117, 119, 119, 120, 120, 123, 123, 123, 123, 128, 128, 128, 128, 129, 129, 132, 132, 135, 135, 137, 137, 138, 138, 144, 144, 145, 145, 146, 146, 150, 150, 153, 153, 155, 155, 156, 156, 160, 160, 165, 165, 167, 167, 171, 171, 178, 178, 180, 180, 182, 182, 185, 185, 188, 188, 188, 188, 196, 196, 196, 196, 203, 203, 207, 207, 210, 210, 212, 212, 219, 219, 221, 221, 229, 229, 233, 233, 238, 238, 254, 254, 262, 262, 288, 288, 289, 289, 293, 293, 304, 304, 306, 306, 310, 310, 312, 312, 322, 322, 331, 331, 336, 336, 357, 357, 365, 365, 372, 372, 422, 422, 425, 425, 441, 441, 453, 453, 456, 456, 460, 460, 488, 488, 492, 492, 495, 495, 495, 495, 501, 501, 515, 515, 524, 524, 526, 526, 527, 527, 532, 532, 537, 537, 541, 541, 681, 681, 681, 681, 684, 684, 871, 871, 874, 874, 875, 875, 932, 932, 934, 934, 935, 935, 936, 936, 936, 936, 941, 941, 943, 943, 945, 945, 946, 946, 951, 951, 954, 954, 958, 958, 965, 965, 967, 967, 973, 973, 1035, 1035, 1049, 1049, 1054, 1054], "M": [61, 61, 65, 65, 67, 71, 74, 74, 77, 77, 78, 79, 81, 84, 84, 84, 85, 86, 89, 90, 91, 92, 94, 97, 98, 98, 99, 106, 107, 108, 108, 109, 111, 111, 111, 111, 114, 114, 114, 114, 115, 115, 115, 116, 117, 119, 120, 120, 122, 124, 125, 126, 126, 128, 128, 128, 130, 133, 135, 136, 136, 137, 138, 141, 142, 143, 144, 144, 146, 146, 150, 151, 154, 155, 156, 157, 157, 159, 160, 161, 162, 164, 167, 170, 173, 173, 174, 175, 176, 178, 182, 183, 185, 188, 188, 189, 191, 193, 195, 196, 197, 200, 200, 201, 202, 204, 205, 208, 210, 217, 219, 221, 221, 225, 229, 232, 233, 234, 238, 245, 245, 254, 258, 270, 280, 282, 284, 289, 294, 295, 305, 306, 310, 311, 311, 313, 316, 318, 319, 326, 327, 328, 328, 336, 351, 361, 368, 370, 371, 376, 419, 425, 427, 428, 440, 440, 442, 446, 451, 461, 464, 465, 486, 488, 489, 490, 490, 494, 495, 496, 500, 504, 509, 521, 522, 524, 525, 527, 527, 528, 532, 535, 535, 539, 540, 544, 678, 679, 680, 683, 684, 691, 867, 870, 874, 874, 875, 879, 932, 933, 934, 934, 935, 935, 935, 937, 937, 937, 941, 941, 942, 943, 943, 946, 947, 947, 948, 951, 954, 956, 958, 959, 964, 965, 966, 969, 969, 979, 1022, 1043, 1047, 1048, 1056, 1060]}, "dispersion_cm-1": {"(ζ, 0, 0)": {"ζ = 0": [0, 0, 0, 52, 56, 56, 61, 62, 62, 72, 72, 79, 80, 82, 82, 83, 91, 91, 92, 92, 95, 95, 96, "…", 1040, 1040, 1049, 1059, 1060], "ζ = 1/4*": [35, 36, 59, 60, 64, 67, 69, 70, 75, 76, 77, 80, 82, 82, 83, "…", 1041, 1043, 1049, 1058, 1060], "ζ = 1/2": [61, 61, 65, 65, 67, 71, 74, 74, 77, 77, 78, 79, 81, 84, 84, 84, "…", 1043, 1047, 1048, 1056, 1060]}, "(ζ, ζ, 0)": {"ζ = 0": [0, 0, 0, 52, 56, 56, 61, 62, 62, 72, 72, 79, 80, 82, 82, 83, 91, 91, 92, 92, 95, 95, 96, "…", 1040, 1040, 1049, 1059, 1060], "ζ = 1/3*": [50, 50, 55, 65, 65, 70, 70, 71, 74, 74, 79, 79, 83, 84, 85, 85, 90, 90, 90, 90, 91, 93, "…", 979, 1022, 1045, 1045, 1049, 1058, 1058], "ζ = 1/2": [61, 61, 65, 65, 67, 71, 74, 74, 77, 77, 78, 79, 81, 84, 84, 84, "…", 1043, 1047, 1048, 1056, 1060]}, "(0, 0, ζ)": {"ζ = 0": [0, 0, 0, 52, 56, 56, 61, 62, 62, 72, 72, 79, 79, 82, 82, 83, 91, 91, 92, 95, 95, 95, 97, 99, "…", 1021, 1040, 1049, 1059, 1060], "ζ = 1/4*": [21, 21, 40, 51, 51, 62, 62, 63, 63, 67, 67, 81, 81, 82, 82, 85, 91, 91, 92, 93, 93, 96, 98, "…", 1020, 1043, 1051, 1056, 1059], "ζ = 1/2": [39, 39, 39, 39, 62, 62, 62, 62, 67, 67, 75, 75, 82, 82, 82, 82, 92, 92, 92, 92, 98, 98, 100, 100, 101, 101, 104, 104, 104, 104, 106, 106, 106, 106, 109, 109, 110, 110, 110, 110, 116, 116, 117, 117, "…", 965, 965, 965, 965, 976, 976, 1019, 1019, 1050, 1050, 1055, 1055]}}, "density_of_states": {"bin_width_cm-1": 100, "percent_of_modes": [11, 32, 12, 8, 9, 7, 3, 0, 3, 13, 3]}, "mean_frequency_cm-1": 377, "mean_frequency_by_element_cm-1": {"K": 128, "Dy": 148, "Si": 596, "O": 453}, "debye_temperature_of_the_mean_frequency_K": 722, "widest_gap_cm-1": 176, "branch_groups": [{"branches": 150, "range_cm-1": [0, 376], "kinetic_energy_percent": {"O": 46, "K": 36, "Dy": 12}}, {"branches": 4, "range_cm-1": [419, 430], "kinetic_energy_percent": {"O": 90}}, {"branches": 8, "range_cm-1": [439, 466], "kinetic_energy_percent": {"O": 72, "Si": 27}}, {"branches": 24, "range_cm-1": [486, 544], "kinetic_energy_percent": {"O": 66, "Si": 33}}, {"branches": 6, "range_cm-1": [677, 691], "kinetic_energy_percent": {"Si": 53, "O": 46}}, {"branches": 6, "range_cm-1": [867, 903], "kinetic_energy_percent": {"O": 84, "Si": 16}}, {"branches": 30, "range_cm-1": [929, 983], "kinetic_energy_percent": {"O": 68, "Si": 32}}, {"branches": 6, "range_cm-1": [1019, 1060], "kinetic_energy_percent": {"O": 62, "Si": 37}}], "zero_point_energy_meV_per_atom": 70.0, "vibrational_free_energy_meV_per_atom": {"50 K": 70, "100 K": 68, "200 K": 56, "298 K": 36, "600 K": -60, "1000 K": -240}, "vibrational_entropy_J_per_K_mol_atoms": {"50 K": 1.9, "100 K": 6.9, "200 K": 15.8, "298 K": 22.6, "600 K": 37.2, "1000 K": 49.1}, "isochoric_heat_capacity_J_per_K_mol_atoms": {"50 K": 4.4, "100 K": 10.0, "200 K": 15.6, "298 K": 18.6, "600 K": 22.6, "1000 K": 24.0}, "isochoric_specific_heat_at_298_K_J_per_g_K": 0.54, "mean_on_site_force_constant_N_per_m": {"K": 43, "Dy": 270, "Si": 744, "O": 281}, "rms_displacement_along_one_axis_at_298_K_Å": {"K": 0.124, "Dy": 0.065, "Si": 0.069, "O": 0.109}, "rms_displacement_along_one_axis_at_0_K_Å": {"K": 0.061, "Dy": 0.03, "Si": 0.041, "O": 0.063}, "rms_displacement_by_axis_at_298_K_Å": {"K": {"c": 0.135, "perpendicular to c": 0.118}, "Dy": {"c": 0.067, "perpendicular to c": 0.065}, "Si": {"c": 0.067, "perpendicular to c": 0.07}, "O": {"c": 0.108, "perpendicular to c": 0.109}}}, "structure": {"cell": {"a": 9.857, "c": 14.352}, "sites": [["K", "2b", 0, 0, 0], ["K", "4c", "1/3", "2/3", 0.25], ["K", "12k", 0.3319, 0, 0.0904], ["Dy", "2a", 0, 0, 0.25], ["Dy", "4d", "1/3", "2/3", 0], ["Si", "12k", 0.3416, 0, 0.6429], ["O", "6g", 0.5923, 0, 0.25], ["O", "12k", 0.1773, 0, 0.6476], ["O", "24l", 0.1554, 0.4773, 0.5918]], "relaxed_in": "r²SCAN", "starting_structure": "a measured one from the Crystallography Open Database"}, "ground_state": {"method": "r²SCAN", "program": "our DFT code", "energy_above_hull_meV_per_atom": 0, "magnetic_order_without_4f_moments": "none"}, "notes_on_the_results": {"notes": ["The optical frequencies at Γ are without the shift of the longitudinal modes, which takes none above the highest.", "The zone's boundary is listed only where a wave doubles the cell. The softest mode there has 35% of its kinetic energy on Dy, 29% on K, 26% on O and 11% on Si, and moves the atoms mostly perpendicular to c.", "The remaining notes are on the crystal's structure and ground state.", "Learned potentials relaxed some other structures of this formula and put them higher, and DFT didn't calculate them, so one may still be lower."]}, "run_times": {"this_property": ["Our DFT code, r²SCAN single point, 107 runs: from 41 s (78 atoms, 24 k-points) to 7.2 min (156 atoms, 12 k-points) on 16 vCPUs, summing to 5.3 h.", "Our DFT code, r²SCAN DFPT permittivity and Born charges with their ground state (78 atoms, 18 k-points): 13 min on 16 vCPUs (Intel Xeon).", "phonopy, phonon spectrum and thermal properties from given force constants (78 atoms): 43 s on 4 vCPUs (Intel Xeon).", "phonopy, phonon density of states from given force constants (78 atoms): 7 s on 4 vCPUs (AMD EPYC).", "phonopy, phonon dispersion from given force constants (78 atoms): 5 s on 4 vCPUs (Intel Xeon).", "Together these used 88 vCPU-hours."]}}